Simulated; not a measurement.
{"formula": "Gd2CI", "space_group": "P6_3/mmc", "property": "plasma frequency and Fermi velocity", "method": {"name": "r²SCAN", "program": "The DFT code and BoltzTraP2 26.3.1", "known_error": "In our tests on 28 metals, its plasma frequencies missed the measured ones by 13% in the median and were mostly too high, most of all in the magnets Fe and FeSn, at 1.7 and 2.6 times the measured."}, "notes": ["BoltzTraP2 interpolated the bands from 10829 irreducible k-points. The sums over the Fermi surface are at 300 K, without spin–orbit coupling. The plasma frequency is Drude's, unscreened. All electrons are taken to have one mean free path λ, which isn't calculated. Correlations that make electrons heavier are left out.", "These are the figures of the magnetic order that is given, and can change much with that order.", "The remaining notes are on the crystal's structure and ground state.", "r²SCAN can choose the wrong magnetic order in a metal."], "caution": "Some of these results are doubtful; see the notes after them.", "values": {"plasma_frequency_eV": 2.19, "rms_fermi_velocity_1e5_m_per_s": 4.05, "resistivity_times_mean_free_path_1e-16_ohm_m2": 45.8, "lowest_plasma_frequency_eV": 1.24, "highest_plasma_frequency_eV": 2.53, "resistivity_times_mean_free_path_along_best_axis_1e-16_ohm_m2": 34.8, "resistivity_times_mean_free_path_along_worst_axis_1e-16_ohm_m2": 124, "spin_polarisation_of_current_percent": 39}, "structure": {"cell": {"a": 3.822, "c": 14.917}, "sites": [["Gd", "4f", "1/3", "2/3", 0.5848], ["C", "2a", 0, 0, 0], ["I", "2c", "1/3", "2/3", 0.25]], "relaxed_in": "r²SCAN", "starting_structure": "a calculated one from the Materials Project"}, "ground_state": {"method": "r²SCAN", "program": "dft", "energy_above_hull_meV_per_atom": 0, "magnetic_order": "ferromagnetic"}, "notes_on_the_results": {"notes": ["The plasma frequency is 2.53 eV in the ab plane and 1.24 along c, with a root mean square of 2.19.", "The resistivity times λ is 34.8 × 10⁻¹⁶ Ω m² in the ab plane and 124 along c, with a harmonic mean of 45.8.", "The mean plasma frequency is 1.83 eV for the majority spin and 1.21 eV for the minority spin, which add in squares. In these sums the two spins have 0.09 and 0.17 states per eV and atom, with root-mean-square velocities of 5.80 and 2.74 × 10⁵ m/s. With one relaxation time, the current's spin polarisation is 39%, in favour of the majority spin.", "These figures aren't quite converged: between the two densest k-meshes that were used, the lowest, the middle and the highest plasma frequency differ by 0.10, 0.00 and 0.00 eV, and their root mean square by 1%."]}, "run_times": {"this_property": ["r²SCAN single point with band energies, 48 runs (8 atoms, 676 k-points, spin-polarised): from 16 s (bands at 57 k-points) to 42 s (bands at 452 k-points) on 16 vCPUs (AMD EPYC), summing to 23 min.", "BoltzTraP2, band interpolation and Boltzmann transport, 5 runs (8 atoms, 6 bands): from 5 s (57 irreducible k-points) to 23 s (1,519 irreducible k-points) on 4 vCPUs (AMD EPYC), summing to 49 s.", "BoltzTraP2, band interpolation and Boltzmann transport, 2 runs (8 atoms, 6 bands): 1.7 min (4,200 irreducible k-points) and 12 min (10,829 irreducible k-points) on 32 vCPUs (AMD EPYC).", "Together these used 14 vCPU-hours."]}}